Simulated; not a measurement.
{"series": "Capture at the levels of S_O–S_O in monoclinic HfO₂", "what_changes": "the charge", "about": "These values are gathered from the members' own records, and the series may have further members that aren't given here. A pair of members is compared in the methods that have both. The methods disagree on it if two put it in opposite orders, each by more than any stated margin, and it's otherwise too close to tell if one is within that margin. Signs are counted likewise. A percentage is null where the mean size is within the margin. Agreement between methods doesn't show that they're right.", "quantities": [{"quantity": "the level above the valence band, in eV", "methods_and_checks": ["DFT, in supercells of 120 to 224 sites, with the screened hybrid HSE06, r²SCAN with 1/ε∞ of exact exchange (DD-r²SCAN), the middle-range hybrid HISS and plain r²SCAN. Each has its own band edges and its own curves, along the line between the two charges' minima. A small v is a vacancy. HSE06's levels passed their lab check, missing 55 measured ones, mostly in Si, Ge and GaN, by 0.13 eV on average (10% of the gap), while HISS's and r²SCAN's failed it. HSE06's differences within a host missed by 0.14 eV, nearly their own mean size, its only three in oxides were about 0.4 eV too shallow, and no gate oxide or silicon nitride was checked."], "members": [{"member": "(+2/+1)", "note": "It lies on site 2 of O's 2 kinds (3 Hf at a mean 2.08 Å in the crystal) and site 2 of O's 2 kinds (3 Hf at a mean 2.08 Å in the crystal). +1 is never the stable charge. Its own record has further notes. In S_O–S_O(+2), S has left its site.", "HSE06": 2.67, "DD-r²SCAN": 3.05, "HISS": 3.26, "r²SCAN": 1.84}, {"member": "(+1/0)", "note": "It lies on site 2 of O's 2 kinds (3 Hf at a mean 2.08 Å in the crystal) and site 2 of O's 2 kinds (3 Hf at a mean 2.08 Å in the crystal). +1 is never the stable charge.", "HSE06": 2.28, "DD-r²SCAN": 2.72, "HISS": 2.8, "r²SCAN": 1.61}, {"member": "(0/-1)", "note": "It lies on site 2 of O's 2 kinds (3 Hf at a mean 2.08 Å in the crystal) and site 2 of O's 2 kinds (3 Hf at a mean 2.08 Å in the crystal). It's outside the gap in r²SCAN.", "HSE06": 5.51, "DD-r²SCAN": 6.01, "HISS": 6.25, "r²SCAN": 4.66}], "agreement": {"margin": 0.03, "all methods": {"on_each_member's_sign": {"agree": 3, "disagree": 0}, "on_each_pair's_order": {"agree": 3, "disagree": 0}}, "DD-r²SCAN against HSE06": {"on_each_member's_sign": {"agree": 3, "disagree": 0}, "on_each_pair's_order": {"agree": 3, "disagree": 0}, "mean_difference": 0.44, "mean_absolute_difference_as_percent_of_the_mean_size": 12.6, "mean_absolute_difference_in_changes_between_members_as_percent_of_their_mean_size": 3.7}, "HISS against HSE06": {"on_each_member's_sign": {"agree": 3, "disagree": 0}, "on_each_pair's_order": {"agree": 3, "disagree": 0}, "mean_difference": 0.617, "mean_absolute_difference_as_percent_of_the_mean_size": 17.7, "mean_absolute_difference_in_changes_between_members_as_percent_of_their_mean_size": 6.8}, "r²SCAN against HSE06": {"on_each_member's_sign": {"agree": 3, "disagree": 0}, "on_each_pair's_order": {"agree": 3, "disagree": 0}, "mean_difference": -0.783, "mean_absolute_difference_as_percent_of_the_mean_size": 22.5, "mean_absolute_difference_in_changes_between_members_as_percent_of_their_mean_size": 5.6}}}, {"quantity": "the mean of the two charges' relaxation energies, in eV", "methods_and_checks": ["DFT, in supercells of 120 to 224 sites, with the screened hybrid HSE06, r²SCAN with 1/ε∞ of exact exchange (DD-r²SCAN), the middle-range hybrid HISS and plain r²SCAN. Each has its own band edges and its own curves, along the line between the two charges' minima. A small v is a vacancy. These missed their lab check: 20 in HSE06, mostly in GaN, were too large by 0.17 eV on average (53% of their mean), as an offset and not a factor, though changes within a host were good to 28%."], "members": [{"member": "(+2/+1)", "note": "It lies on site 2 of O's 2 kinds (3 Hf at a mean 2.08 Å in the crystal) and site 2 of O's 2 kinds (3 Hf at a mean 2.08 Å in the crystal). +1 is never the stable charge. Its own record has further notes. In S_O–S_O(+2), S has left its site.", "HSE06": 1.7, "DD-r²SCAN": 1.77, "HISS": 1.88, "r²SCAN": 1.56}, {"member": "(+1/0)", "note": "It lies on site 2 of O's 2 kinds (3 Hf at a mean 2.08 Å in the crystal) and site 2 of O's 2 kinds (3 Hf at a mean 2.08 Å in the crystal). +1 is never the stable charge.", "HSE06": 1.09, "DD-r²SCAN": 1.14, "HISS": 1.19}, {"member": "(0/-1)", "note": "It lies on site 2 of O's 2 kinds (3 Hf at a mean 2.08 Å in the crystal) and site 2 of O's 2 kinds (3 Hf at a mean 2.08 Å in the crystal). HSE06's, DD-r²SCAN's, HISS's and r²SCAN's rest on an extended curve.", "HSE06": 0.81, "DD-r²SCAN": 0.92}]}, {"quantity": "the classical barrier to capturing an electron, in eV, where the level is in the gap and the curves give one under 2.5", "methods_and_checks": ["DFT, in supercells of 120 to 224 sites, with the screened hybrid HSE06, r²SCAN with 1/ε∞ of exact exchange (DD-r²SCAN), the middle-range hybrid HISS and plain r²SCAN. Each has its own band edges and its own curves, along the line between the two charges' minima. A small v is a vacancy. These missed their lab check: half of 16 in HSE06 were 0.12 to 2.3 eV where the measured activation energy is under 0.09, so a high one doesn't show that the real capture is slow."], "members": [{"member": "(+2/+1)", "note": "It lies on site 2 of O's 2 kinds (3 Hf at a mean 2.08 Å in the crystal) and site 2 of O's 2 kinds (3 Hf at a mean 2.08 Å in the crystal). +1 is never the stable charge. Its own record has further notes. In S_O–S_O(+2), S has left its site. HSE06's, HISS's and r²SCAN's rest on an extended curve."}, {"member": "(+1/0)", "note": "It lies on site 2 of O's 2 kinds (3 Hf at a mean 2.08 Å in the crystal) and site 2 of O's 2 kinds (3 Hf at a mean 2.08 Å in the crystal). +1 is never the stable charge. HSE06's rests on an extended curve."}, {"member": "(0/-1)", "note": "It lies on site 2 of O's 2 kinds (3 Hf at a mean 2.08 Å in the crystal) and site 2 of O's 2 kinds (3 Hf at a mean 2.08 Å in the crystal). HSE06's, DD-r²SCAN's and HISS's rest on an extended curve.", "HSE06": 0.09, "DD-r²SCAN": 0.01, "HISS": 0.09}]}, {"quantity": "the classical barrier to capturing a hole, in eV, where the level is in the gap and the curves give one under 2.5", "methods_and_checks": ["DFT, in supercells of 120 to 224 sites, with the screened hybrid HSE06, r²SCAN with 1/ε∞ of exact exchange (DD-r²SCAN), the middle-range hybrid HISS and plain r²SCAN. Each has its own band edges and its own curves, along the line between the two charges' minima. A small v is a vacancy. These missed their lab check: half of 16 in HSE06 were 0.12 to 2.3 eV where the measured activation energy is under 0.09, so a high one doesn't show that the real capture is slow."], "members": [{"member": "(+2/+1)", "note": "It lies on site 2 of O's 2 kinds (3 Hf at a mean 2.08 Å in the crystal) and site 2 of O's 2 kinds (3 Hf at a mean 2.08 Å in the crystal). +1 is never the stable charge. Its own record has further notes. In S_O–S_O(+2), S has left its site.", "r²SCAN": 0.03}, {"member": "(+1/0)", "note": "It lies on site 2 of O's 2 kinds (3 Hf at a mean 2.08 Å in the crystal) and site 2 of O's 2 kinds (3 Hf at a mean 2.08 Å in the crystal). +1 is never the stable charge."}, {"member": "(0/-1)", "note": "It lies on site 2 of O's 2 kinds (3 Hf at a mean 2.08 Å in the crystal) and site 2 of O's 2 kinds (3 Hf at a mean 2.08 Å in the crystal). HSE06's is over 2.5."}]}]}